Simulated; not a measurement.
{"material": "amorphous In₅₄Al₂₅W₁₂Zn₉ oxide", "family": "amorphous oxide semiconductors", "design": {"base": "In", "second": "W", "second_percent": 12, "third": "Zn", "third_percent": 9, "fourth": "Al", "fourth_percent": 25}, "nominal_atomic_percent": {"Al": 9.49, "In": 20.49, "O": 62.05, "W": 4.55, "Zn": 3.42}, "method": "The learned potential PET-MAD-S 1.6 cooled 6 melts of about 100 atoms (starting temperature 3000 to 3600 K) at 67 to 78 K/ps, with its pressure corrected to DFT's, to 45% of their starting temperature, and then to 300 K in a few ps. r²SCAN+rVV10 then relaxed each glass's atoms and volume at 0 K. Springs kept the hot anions from pairing. So fast a quench leaves more disorder than a real glass has, and the composition may really crystallise or unmix. VASP then calculated the cells in r²SCAN+rVV10 at one k-point, without spin. A learned potential proposes how the ions follow a strain or a field, and directions in which it slides are pinned. That can leave one cell's modulus a fifth too high. The moduli are Voigt's averages, an upper bound. Neighbours are counted within 1.32 times the cation's usual distance to its three nearest anions, and their means are over the cations. The mean bond length averages each kind of bond's median. The formation energy is from the elements' crystals and molecules, with no correction. The electrons' responses are plain r²SCAN's. The spectrum is of independent electrons on a finer mesh, with the empty bands raised by HSE06's shift. Tauc's line is fitted where α is 30,000 to 200,000 per cm, and no gap is given where it ends well below the cells' lowest transitions. The index is at 633 nm, from ε∞ in a finite field, with that spectrum's dispersion.", "check_against_measurements": {"summary": "Against measurements on dense films and bulk glasses of oxides and oxynitrides, this method's mean error, and its root-mean-square error in a change, were: density 1% low and 5% (45 cases); Young's modulus 18% low and 21% (29 cases); index 1% high and 3% (34 cases); dielectric constant κ 3% low and 37% (76 cases); Tauc gap 13% low and 23% (31 cases, and 1 with no value). Over amorphous materials of all sorts, they were 1% high and 2% for 50 bond lengths, and 1% high and 13% for 53 coordination numbers. No formation energy or thermal conductivity was compared.", "properties": {"density": {"bar": "met", "least_change_taken_as_resolved": "12%"}, "Young's modulus": {"bar": "missed, with an error in a change of 21% (23% among films), against a bar of 11% and 64% for predicting no change", "least_change_taken_as_resolved": "26%"}, "refractive index": {"bar": "missed, with an error in a change of 4.1% among films, against a bar of 3.5% and 19% for predicting no change", "least_change_taken_as_resolved": "7%"}, "dielectric constant κ": {"bar": "missed, with an error in a change of 37% (45% among films), against a bar of 15% and 90% for predicting no change", "least_change_taken_as_resolved": "57%"}, "mean bond length": {"bar": "missed, with an error in a change of 2.7% among films, against a bar of 2% and 22% for predicting no change", "least_change_taken_as_resolved": "4%"}, "mean coordination number": {"bar": "missed, with an error in a change of 13% (15% among films), against a bar of 10% and 69% for predicting no change", "least_change_taken_as_resolved": "17%"}}}, "density_g_per_cm3": {"mean": 6.052, "standard_error": 0.096, "cells": 6}, "youngs_modulus_gpa": {"mean": 97.887, "standard_error": 6.222, "cells": 6}, "refractive_index": {"mean": 2.003, "standard_error": 0.021, "cells": 4}, "static_dielectric_constant": {"mean": 15.384, "standard_error": 1.08, "cells": 4}, "tauc_gap_ev": {"mean": 3.443, "standard_error": 0.054, "cells": 4}, "mean_coordination": {"mean": 5.25, "standard_error": 0.046, "cells": 6}, "mean_bond_length_angstrom": {"mean": 2.031, "standard_error": 0.004, "cells": 6}, "formation_energy_ev_per_atom": {"mean": -2.189, "standard_error": 0.011, "cells": 6}, "neighbours": {"Al": {"O": {"number": 4.579, "median_distance_angstrom": 1.813}}, "In": {"O": {"number": 5.634, "median_distance_angstrom": 2.15}}, "O": {"Al": {"number": 0.702, "median_distance_angstrom": 1.813}, "In": {"number": 1.863, "median_distance_angstrom": 2.15}, "W": {"number": 0.39, "median_distance_angstrom": 1.86}, "Zn": {"number": 0.263, "median_distance_angstrom": 2.018}}, "W": {"O": {"number": 5.37, "median_distance_angstrom": 1.86}}, "Zn": {"O": {"number": 4.667, "median_distance_angstrom": 2.018}}}, "spectrum": {"note": "Near and below the gap it includes the defect states that so fast a quench leaves.", "photon_energy_ev": [2.4, 2.9, 3.4, 3.9, 4.4, 4.9, 5.4, 5.9, 6.4], "epsilon_2": [0.0, 0.0, 0.023, 0.243, 0.836, 1.57, 2.305, 2.814, 3.021]}, "notes_on_the_results": {"remarks": ["HSE06's highest filled and lowest empty levels at Γ, which may be a defect's, lie 3.15, 3.22, 3.25, 3.20 eV apart in the cells. It puts the six levels on each side of the gap 1.10 eV further apart, on average, than r²SCAN does.", "Tauc's line is fitted to the cells' mean r²SCAN spectrum of independent electrons, raised by that much, where α is 30,000 to 200,000 cm⁻¹. α first reaches 10,000 cm⁻¹ at 3.75 eV and 100,000 cm⁻¹ at 4.55 eV.", "The cells' own indices are 2.021, 2.011, 2.039, 1.941, and those cells' mean density is 6.123 g/cm³."]}, "run_times": ["melt and quench on the learned potential PET-MAD-S 1.6, 6 runs (99 to 101 atoms): 1,823 to 4,104 s each on 16 vCPUs (AMD EPYC, Intel Xeon).", "r²SCAN+rVV10 relaxation in VASP, 6 runs (99 to 101 atoms): 1,959 to 9,272 s each on 16 vCPUs (AMD EPYC, Intel Xeon).", "r²SCAN response to a field in VASP, 4 runs (99 to 101 atoms): 1,289 to 2,983 s each on 16 vCPUs (AMD EPYC, Intel Xeon).", "r²SCAN+rVV10 force constants in VASP, 4 runs (99 to 101 atoms): 935 to 2,340 s each on 16 vCPUs (AMD EPYC).", "r²SCAN+rVV10 elastic constants in VASP, 6 runs (99 to 101 atoms): 1,881 to 3,486 s each on 16 vCPUs (AMD EPYC, Intel Xeon).", "HSE06 levels in VASP, 4 runs (99 to 101 atoms): 175 to 312 s each on 16 vCPUs (AMD EPYC, Intel Xeon).", "r²SCAN optical spectrum in VASP, 4 runs (99 to 101 atoms): 984 to 1,539 s each on 16 vCPUs (AMD EPYC, Intel Xeon)."]}